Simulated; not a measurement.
{"layers_of": "CH2CHCH2", "formula": "C3H5", "series": "Only the coverage changes.", "face": "Mo(321)", "about": "Part of a network of reactions for the thermal atomic layer deposition of Mo on itself. The slab was cut from the crystal at rev-vdW-DF2's lattice (a = 3.149 Å), and is 8.2 Å thick, with its lowest 45% of atoms held. It has narrow (110) terraces, between close-packed steps. In rev-vdW-DF2's tests of this slab with Cl, CO and an adatom, a finer k-mesh than the energies' moved an energy of adsorption by up to 0.02 eV (0.9%), a wider cell (where the site was the same) by 0.010 eV (0.5%), and more held layers by 0.007 eV (0.4%), where the percentages are of those energies' mean size.", "method": "Plane-wave PAW DFT in our DFT code. rev-vdW-DF2 made the structures and vibrations, from starts that learned potentials proposed, and r²SCAN+rVV10, optB88-vdW and RPBE are single points on those structures. optB88-vdW is close kin to rev-vdW-DF2, so their agreement shows little. RPBE has no dispersion, so it binds large fragments too weakly, to the slab and to each other. A star marks what is adsorbed. Energies are electronic, with no zero-point energy unless they say so. PET-MAD ran with D3 dispersion. The slab is Mo66, with its lowest 30 atoms held, in a cell of 1.11 nm² by 27.5 Å, with a dipole correction. Its k-mesh is 2×2 shifted for structures and 3×3 for energies, which are extrapolated from a Gaussian smearing of 0.2 eV. Each energy had a search for lower electronic states. rev-vdW-DF2's also tested for a magnet, and the other methods have spin only where it found one. Each layer is the lowest that was found with every copy whole and touching the slab, and with no atom of the slab over about 1.8 Å from its site. It has to repeat with the cell, so an order that doesn't fit is missed. Copies may not come within bonding distance, of about 1.25 single bonds, except by metal, Si or B atoms, or as bare P. Nothing here tests a layer against breaking up, or against a compound of the film.", "known_errors": ["Against 9 binding energies of H, O and small molecules on Ru, Rh and Ir, derived from measurements, the mean absolute error was 0.33 eV (29% of the mean size) in rev-vdW-DF2, 0.49 (43%) in r²SCAN+rVV10, 0.33 (29%) in optB88-vdW and 0.29 (25%) in RPBE. In rev-vdW-DF2, all of them were too strong. RPBE's error is mostly that of NH₃ and two alkanes, which it binds too weakly or not at all. In rev-vdW-DF2, 7 differences between them of over 0.2 eV (0.61 on average) were 25% off, and 100% had the right sign. So rev-vdW-DF2 missed our pass mark (0.2 eV and 25%, with differences under 50% off and 85% right in sign). Trends between faces are barely tested. No measured case had a halogen, a precursor or a large ligand, or was on Mo or a compound.", "Against the 7 densest layers seen in vacuum on Ru and Rh, the mean absolute error was 0.10 of a layer (17% of the mean size) in rev-vdW-DF2, 0.14 (23%) in r²SCAN+rVV10, 0.10 (17%) in optB88-vdW and 0.08 (14%) in RPBE. Ours end where one more molecule binds by under 30 kT, partly at assumed temperatures, and Cl's and Br's were 56% and 31% too dense in rev-vdW-DF2, though slow sticking may limit the measured ones. Against 2 measured falls of binding with coverage on Ru, the mean absolute error was 0.18 eV (41% of the mean size) in rev-vdW-DF2, 0.15 (34%) in r²SCAN+rVV10, 0.18 (40%) in optB88-vdW and 0.07 (16%) in RPBE. So rev-vdW-DF2 met our pass mark (20% in the layers, and 0.2 eV and 50% in the falls). No measured case was of a large ligand, or on Mo or a compound.", "For 42 random fragments and faces, a search twice as long from another seed differed by 0.010 eV a copy on average over 216 counts (4% of their mean change with coverage), and 0.24 at worst, where no atom of the slab had moved by over 0.8 Å. Where one had, it was 0.037 eV a copy on average over 69 counts (11% of their mean change with coverage), and 0.23 at worst.", "In 54 random cases with no spin in the narrower cells, VASP's r²SCAN+rVV10 gave the changes in a copy's mean energy with coverage within 0.011 eV of this program's on average (2.4% of their mean size), and 0.05 eV at worst."], "search": "At each count the learned potential PET-MAD began 80 to 144 relaxations, of ordered and random arrangements and of changes to the lowest. Another learned potential also ranked the lowest, with short anneals. DFT relaxed up to 5 of each count, and a lower one may exist.", "reaction": "3 CH4(g) → CH2CHCH2* + 3.5 H2(g)", "how_to_read": "A further copy's energy is the mean for those added since the row before. Structures have z from the clean slab's highest atom, and leave out H. Distances between copies leave out H.", "clean_face_in_rev-vdW-DF2": {"sides_Å": [[9.96, 0.0], [-1.99, 11.18]], "repeats_of_its_smallest_cell": 6, "work_function_eV": 4.45, "highest_atoms_Å": "Mo 5.02 -0.02 -2.32; Mo 5.02 9.29 -2.31; Mo 3.02 1.84 -2.32; Mo 7.01 7.43 -2.32; Mo -0.96 5.56 -2.31; Mo 1.03 3.70 -2.32; Mo 6.00 2.38 -1.45; Mo 7.99 0.52 -1.45; Mo 4.01 4.24 -1.45; Mo 7.99 9.83 -1.45; Mo 0.03 7.97 -1.45; Mo 2.02 6.10 -1.45; Mo 0.97 10.40 -0.74; Mo 2.96 8.54 -0.74; Mo 0.97 1.08 -0.74; Mo 4.95 6.67 -0.74; Mo 6.94 4.81 -0.74; Mo 8.93 2.95 -0.74; Mo 3.97 10.88 0.00; Mo 5.96 9.02 0.00; Mo 3.96 1.57 0.00; Mo 7.95 7.16 0.00; Mo -0.02 5.30 0.00; Mo 1.97 3.43 0.00"}, "layers": [{"copies": 1, "per_nm²": 0.9, "each_further_copy_eV": {"rev-vdW-DF2": 1.03, "r²SCAN+rVV10": 1.12, "optB88-vdW": 1.06, "RPBE": 2.05, "range": "1.02 eV, 78% of their mean size (0.09 eV without RPBE)", "signs": "agree"}, "in_rev-vdW-DF2": {"copies_by_their_bonds": {"C to 1 Mo; C to 2 Mo (×2)": 1}, "bonds_to_the_slab_Å": {"C–Mo": "2.20 to 2.50"}, "mean_bader_charge_e": -0.67, "work_function_eV": 4.16, "largest_move_of_a_slab_atom_Å": 0.14, "structure_Å": "C 1.15 4.66 2.04; C 0.75 6.05 2.07; C -0.64 6.45 2.05"}}, {"copies": 2, "per_nm²": 1.8, "each_further_copy_eV": {"rev-vdW-DF2": 1.04, "r²SCAN+rVV10": 1.11, "optB88-vdW": 1.06, "RPBE": 2.06, "range": "1.02 eV, 77% of their mean size (0.07 eV without RPBE)", "signs": "agree"}, "mean_of_all_copies_eV": {"rev-vdW-DF2": 1.04, "r²SCAN+rVV10": 1.11, "optB88-vdW": 1.06, "RPBE": 2.06}, "in_rev-vdW-DF2": {"copies_by_their_bonds": {"C to 1 Mo; C to 2 Mo (×2)": 2}, "bonds_to_the_slab_Å": {"C–Mo": "2.19 to 2.48"}, "to_the_nearest_other_copy_Å": "5.65", "mean_bader_charge_e": -0.71, "work_function_eV": 3.95, "largest_move_of_a_slab_atom_Å": 0.14, "structure_Å": "C 7.14 -0.93 2.03; C 6.75 0.47 2.05; C 5.36 0.87 2.04; C 1.17 4.66 2.03; C 0.78 6.06 2.04; C -0.61 6.46 2.04"}}, {"copies": 3, "per_nm²": 2.7, "each_further_copy_eV": {"rev-vdW-DF2": 1.29, "r²SCAN+rVV10": 1.34, "optB88-vdW": 1.54, "RPBE": 2.82, "range": "1.53 eV, 88% of their mean size (0.25 eV without RPBE)", "signs": "agree"}, "mean_of_all_copies_eV": {"rev-vdW-DF2": 1.12, "r²SCAN+rVV10": 1.19, "optB88-vdW": 1.22, "RPBE": 2.31}, "in_rev-vdW-DF2": {"copies_by_their_bonds": {"C to 1 Mo; C to 2 Mo; C to 3 Mo; H to 1 Mo (×2)": 3}, "bonds_to_the_slab_Å": {"C–Mo": "2.19 to 2.46", "H–Mo": "2.12 to 2.14"}, "to_the_nearest_other_copy_Å": "4.37", "mean_bader_charge_e": -0.91, "work_function_eV": 3.6, "largest_move_of_a_slab_atom_Å": 0.14, "structure_Å": "C 8.78 6.27 1.99; C 9.05 4.85 2.09; C 8.21 3.98 1.27; C 2.81 2.54 1.99; C 3.08 1.12 2.09; C 2.23 0.25 1.27; C 4.80 10.00 1.99; C 5.07 8.57 2.09; C 4.22 7.70 1.27"}}, {"copies": 4, "per_nm²": 3.6, "each_further_copy_eV": {"rev-vdW-DF2": 1.57, "r²SCAN+rVV10": 1.75, "optB88-vdW": 1.63, "RPBE": 3.17, "range": "1.60 eV, 79% of their mean size (0.18 eV without RPBE)", "signs": "agree"}, "mean_of_all_copies_eV": {"rev-vdW-DF2": 1.23, "r²SCAN+rVV10": 1.33, "optB88-vdW": 1.32, "RPBE": 2.53}, "in_rev-vdW-DF2": {"copies_by_their_bonds": {"C to 1 Mo; C to 2 Mo; C to 3 Mo; H to 1 Mo": 2, "C to 1 Mo; C to 2 Mo (×2)": 1, "C to 1 Mo; C to 3 Mo (×2); H to 1 Mo (×2)": 1}, "bonds_to_the_slab_Å": {"C–Mo": "2.17 to 2.56", "H–Mo": "1.99 to 2.12"}, "to_the_nearest_other_copy_Å": "3.07 to 3.53", "mean_bader_charge_e": -0.92, "work_function_eV": 3.6, "largest_move_of_a_slab_atom_Å": 0.26, "structure_Å": "C 7.27 -0.47 2.09; C 6.75 0.87 1.93; C 5.32 1.14 1.96; C 0.65 10.00 1.43; C 1.03 8.70 0.84; C 0.04 7.55 0.93; C 6.64 7.96 2.09; C 6.98 6.54 2.10; C 6.18 5.74 1.18; C 0.27 2.03 1.23; C 1.13 2.87 2.07; C 0.86 4.29 2.02"}}, {"copies": 5, "per_nm²": 4.5, "each_further_copy_eV": {"rev-vdW-DF2": 3.48, "r²SCAN+rVV10": 3.71, "optB88-vdW": 3.42, "RPBE": 5.03, "range": "1.61 eV, 41% of their mean size (0.29 eV without RPBE)", "signs": "agree"}, "mean_of_all_copies_eV": {"rev-vdW-DF2": 1.68, "r²SCAN+rVV10": 1.8, "optB88-vdW": 1.74, "RPBE": 3.03}, "in_rev-vdW-DF2": {"copies_by_their_bonds": {"C to 1 Mo (×2); C to 2 Mo": 2, "C to 1 Mo; C to 3 Mo (×2); H to 1 Mo (×2)": 1, "C to 1 Mo (×2); C to 3 Mo": 1, "C to 1 Mo; C to 2 Mo (×2)": 1}, "bonds_to_the_slab_Å": {"C–Mo": "2.15 to 2.69", "H–Mo": "1.97 to 2.06"}, "to_the_nearest_other_copy_Å": "3.00 to 3.24", "mean_bader_charge_e": -0.8, "work_function_eV": 3.66, "largest_move_of_a_slab_atom_Å": 0.23, "structure_Å": "C -0.78 1.14 0.71; C 0.45 0.60 1.27; C 1.03 -0.56 0.60; C 7.16 3.54 1.52; C 5.98 4.29 1.37; C 5.95 5.73 1.33; C 9.26 6.58 1.98; C 8.91 7.98 2.03; C 7.56 8.41 2.20; C 4.59 9.57 2.00; C 3.13 9.71 1.90; C 2.60 11.06 2.07; C 3.19 2.60 2.13; C 2.53 3.86 2.35; C 1.12 3.95 2.33"}}, {"copies": 6, "per_nm²": 5.4, "each_further_copy_eV": {"rev-vdW-DF2": 3.68, "r²SCAN+rVV10": 3.86, "optB88-vdW": 3.84, "RPBE": 5.68, "range": "2.00 eV, 47% of their mean size (0.18 eV without RPBE)", "signs": "agree"}, "mean_of_all_copies_eV": {"rev-vdW-DF2": 2.01, "r²SCAN+rVV10": 2.15, "optB88-vdW": 2.09, "RPBE": 3.47}, "in_rev-vdW-DF2": {"copies_by_their_bonds": {"C to 1 Mo; C to 2 Mo (×2)": 3, "C to 1 Mo; C to 3 Mo (×2); H to 1 Mo (×2)": 1, "C to 1 Mo (×2); C to 2 Mo": 1, "C to 2 Mo (×2); C to 3 Mo; H to 1 Mo; H to 2 Mo": 1}, "bonds_to_the_slab_Å": {"C–Mo": "2.10 to 2.67", "H–Mo": "1.98 to 2.14"}, "to_the_nearest_other_copy_Å": "2.90 to 3.05", "mean_bader_charge_e": -0.83, "work_function_eV": 3.67, "largest_move_of_a_slab_atom_Å": 0.32, "structure_Å": "C -0.81 1.12 0.67; C 0.39 0.58 1.30; C 1.01 -0.57 0.68; C 7.13 3.30 1.36; C 6.06 4.23 1.42; C 6.38 5.60 1.72; C 9.21 6.59 2.16; C 8.67 7.93 2.20; C 7.29 8.30 2.24; C 4.89 10.14 2.16; C 3.48 10.39 2.26; C 2.95 11.73 2.13; C 3.57 7.26 1.12; C 2.17 7.24 0.70; C 1.29 8.42 0.71; C 3.04 2.81 2.20; C 2.23 4.00 2.31; C 0.82 3.88 2.15"}}, {"copies": 7, "per_nm²": 6.3, "each_further_copy_eV": {"rev-vdW-DF2": 4.17, "r²SCAN+rVV10": 4.6, "optB88-vdW": 3.98, "RPBE": 4.96, "range": "0.98 eV, 22% of their mean size (0.62 eV without RPBE)", "signs": "agree"}, "mean_of_all_copies_eV": {"rev-vdW-DF2": 2.32, "r²SCAN+rVV10": 2.5, "optB88-vdW": 2.36, "RPBE": 3.68}, "in_rev-vdW-DF2": {"copies_by_their_bonds": {"C to 2 Mo": 2, "C to 2 Mo; H to 1 Mo": 1, "C to 1 Mo; C to 3 Mo (×2); H to 1 Mo (×2)": 1, "C to 2 Mo (×3); H to 1 Mo": 1, "C to 1 Mo (×2); C to 2 Mo": 1, "C to 2 Mo; C to 3 Mo (×2); H to 1 Mo (×2)": 1}, "bonds_to_the_slab_Å": {"C–Mo": "2.19 to 2.61", "H–Mo": "1.97 to 2.16"}, "to_the_nearest_other_copy_Å": "2.90 to 3.11", "mean_bader_charge_e": -0.74, "work_function_eV": 3.75, "largest_move_of_a_slab_atom_Å": 0.3, "structure_Å": "C 0.70 7.22 4.06; C -0.33 7.05 3.22; C -0.22 7.12 1.73; C 4.45 6.24 1.39; C 5.00 4.99 0.84; C 4.11 3.77 0.95; C 2.32 1.66 1.82; C 2.34 0.22 1.62; C 1.24 -0.39 0.91; C 3.25 11.34 2.51; C 3.41 9.95 2.23; C 2.49 9.18 1.40; C 7.33 2.75 0.77; C 8.36 1.67 0.85; C 7.88 0.24 0.86; C 6.86 8.32 2.09; C 7.46 9.20 3.11; C 6.81 10.07 3.91; C -0.42 3.00 3.72; C -0.27 4.05 2.90; C 0.98 4.45 2.20"}}, {"copies": 8, "per_nm²": 7.2, "each_further_copy_eV": {"rev-vdW-DF2": 3.9, "r²SCAN+rVV10": 4.24, "optB88-vdW": 3.79, "RPBE": 4.98, "range": "1.19 eV, 28% of their mean size (0.45 eV without RPBE)", "signs": "agree"}, "mean_of_all_copies_eV": {"rev-vdW-DF2": 2.52, "r²SCAN+rVV10": 2.71, "optB88-vdW": 2.54, "RPBE": 3.84}, "in_rev-vdW-DF2": {"copies_by_their_bonds": {"C to 2 Mo": 3, "C to 1 Mo; C to 3 Mo (×2); H to 1 Mo (×2)": 2, "C to 2 Mo; H to 1 Mo": 2, "C to 2 Mo; C to 3 Mo (×2); H to 1 Mo (×2)": 1}, "bonds_to_the_slab_Å": {"C–Mo": "2.20 to 2.65", "H–Mo": "1.94 to 2.08"}, "to_the_nearest_other_copy_Å": "2.98 to 3.12", "mean_bader_charge_e": -0.66, "work_function_eV": 3.75, "largest_move_of_a_slab_atom_Å": 0.34, "structure_Å": "C 4.41 6.25 1.37; C 4.91 4.98 0.86; C 3.98 3.81 0.90; C 2.49 9.17 4.09; C 2.14 9.36 2.80; C 2.99 8.99 1.64; C 5.19 1.09 2.29; C 4.46 1.56 3.49; C 4.79 2.65 4.20; C 2.07 1.44 1.54; C 1.00 0.48 1.50; C 1.26 -0.74 0.77; C 7.25 2.79 0.66; C 8.24 1.71 0.90; C 7.84 0.25 0.86; C 6.78 8.33 2.08; C 7.37 9.20 3.12; C 6.68 10.06 3.88; C 9.57 6.96 1.85; C 9.23 6.65 3.28; C 8.28 5.82 3.72; C 0.61 4.06 2.02; C 1.40 4.56 3.17; C 1.63 3.87 4.30"}}, {"copies": 9, "per_nm²": 8.1, "each_further_copy_eV": {"rev-vdW-DF2": 5.49, "r²SCAN+rVV10": 5.8, "optB88-vdW": 5.6, "RPBE": 7.48, "range": "1.99 eV, 33% of their mean size (0.31 eV without RPBE)", "signs": "agree"}, "mean_of_all_copies_eV": {"rev-vdW-DF2": 2.85, "r²SCAN+rVV10": 3.06, "optB88-vdW": 2.88, "RPBE": 4.25}, "in_rev-vdW-DF2": {"copies_by_their_bonds": {"C to 2 Mo; H to 1 Mo": 3, "C to 1 Mo; C to 2 Mo; C to 3 Mo; H to 1 Mo (×2)": 2, "C to 2 Mo": 1, "C to 1 Mo; C to 3 Mo (×2); H to 1 Mo (×3)": 1, "C to 2 Mo (×2); C to 3 Mo; H to 1 Mo (×2)": 1, "C to 1 Mo": 1}, "bonds_to_the_slab_Å": {"C–Mo": "2.12 to 2.66", "H–Mo": "1.91 to 2.16"}, "to_the_nearest_other_copy_Å": "2.84 to 3.00", "mean_bader_charge_e": -0.67, "work_function_eV": 3.96, "largest_move_of_a_slab_atom_Å": 0.35, "structure_Å": "C 4.06 6.26 1.28; C 4.74 5.04 0.92; C 3.94 3.79 0.95; C 7.34 8.60 2.18; C 8.28 8.87 3.29; C 8.52 10.05 3.90; C 7.07 3.02 0.56; C 8.12 2.20 1.14; C 7.99 0.75 0.84; C 0.79 4.19 2.17; C 1.66 4.72 3.26; C 1.61 5.92 3.86; C 4.08 9.43 4.44; C 4.78 9.74 3.33; C 4.42 9.26 1.96; C 5.12 1.08 2.28; C 4.31 0.93 3.52; C 4.22 1.81 4.53; C 0.23 7.39 0.89; C 1.32 8.40 0.83; C 1.29 9.56 1.69; C 2.16 1.65 1.78; C 0.92 1.07 1.34; C 0.97 -0.24 0.65; C 6.25 4.67 3.95; C 6.76 5.78 3.39; C 7.82 5.80 2.36"}}], "denser_layers": "With 10 copies PET-MAD's relaxations left no such layer: two copies came within bonding distance (59 starts); a copy rose out of contact with the slab (5 starts). DFT didn't try that count. Beyond 8 in the cell further copies bind over 3.5 eV more weakly than a lone one in rev-vdW-DF2, so those rows are forced packings. A real layer may saturate well before that.", "whether_the_methods_agree_on_further_copies": {"margin_eV": 0.05, "on_each_member's_sign": {"agree": 9, "disagree": 0}, "on_each_pair's_order": {"agree": 30, "disagree": 4, "too_close_to_tell": 2}}, "run_times": ["a search for a fragment's layers with the learned potential PET-MAD (162 atoms): 6,556 s on 16 vCPUs (AMD EPYC).", "anneals by molecular dynamics, and relaxations with a learned potential, and not DFT, 9 runs (74 to 138 atoms): 48 to 119 s each on one shared H100.", "relaxations with a learned potential, and not DFT, 9 runs (74 to 138 atoms): 1 to 3 s each on one shared H100.", "rev-vdW-DF2 relaxation of a slab in our DFT code, 39 runs (66 to 138 atoms): 29 to 1,068 s each on 16 vCPUs (AMD EPYC, Intel Xeon).", "rev-vdW-DF2 single point on a slab in our DFT code, with a search for lower electronic states, 11 runs (66 to 138 atoms): 27 to 1,429 s each on 16 vCPUs (AMD EPYC, Intel Xeon).", "r²SCAN+rVV10 single point on a slab in our DFT code, with a search for lower electronic states, 10 runs (66 to 138 atoms): 151 to 676 s each on 16 vCPUs (AMD EPYC, Intel Xeon).", "optB88-vdW single point on a slab in our DFT code, with a search for lower electronic states, 10 runs (66 to 138 atoms): 40 to 207 s each on 16 vCPUs (AMD EPYC, Intel Xeon).", "RPBE single point on a slab in our DFT code, with a search for lower electronic states, 10 runs (66 to 138 atoms): 35 to 173 s each on 16 vCPUs (AMD EPYC, Intel Xeon)."]}